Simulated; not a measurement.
{"material": "amorphous Al₀.₅Ga₀.₅O₀.₉₁N₀.₃₉ on monolayer WS₂", "family": "amorphous insulators on monolayer channels", "design": {"channel": "WS2", "host": "Al", "guest": "Ga", "share": 0.5, "nitrogen": 0.3}, "what": "one periodic stack of amorphous Al₀.₅Ga₀.₅O₀.₉₁N₀.₃₉ and monolayer WS₂, with two interfaces", "formula": "Al31Ga31W12H8N26O58S24", "method": "A stack is periodic, with one perfect trigonal prismatic sheet of 12 formula units between the two faces of a film of the insulator. The film was melted and quenched alone by the learned potential PET-MAD, with every mass set to 25 u, and four hydrogens on each face, which extra anions balance (two H₂O in an oxide). Restraints kept it within 21 Å, the anions apart, and each hydrogen on an anion near its face. That potential, with D3's dispersion, laid the sheet on the film and set the stack's height. Then r²SCAN+rVV10 relaxed its atoms for up to about eight steps at Γ, and r²SCAN at one other k-point lined up the sheet and the film's middle by the potentials at their atoms. The insulator's edges are medians over 6 cells of the glass alone, which PET-MAD quenched and r²SCAN relaxed. They are from PBE0 with 1/ε∞ of exact exchange, in one snapshot of PET-MAD's zero-point and 300 K vibrations. The sheet is cut from the 2H crystal, as r²SCAN+rVV10 relaxes that. Its edges are the free sheet's in HSE06, each moved as spin–orbit coupling moves r²SCAN's. The code is our DFT code, but for the crystal, the spin–orbit shifts and the glass's ε∞, which are VASP's.", "check_against_measurements": {"summary": "This method failed its check, against 20 barriers for holes by photoemission on MoS₂ and WS₂ of one or more layers. A change of insulator was 1.31 eV off (root mean square), where 0.5 was allowed and predicting no change gives 1.28. The values were 1.0 eV off, and the worst, one each of TiO₂ and ZnO, 2.5 eV. Three changes of channel on silica were 0.95 eV off, against 0.57. Six conduction edges by internal photoemission were from 0.4 eV too low to 1.4 eV too high. These figures are from before hydrogen was tethered to the anions in the melt. The channel's gap, which the barrier for electrons subtracts, is unchecked, as are the density, the permittivity and the bonds.", "properties": {}}, "caveats": ["The barriers rest on the dipoles of the film's faces, which the potential and the assumed amount of hydrogen set, and the standard errors leave that out. The potential feels no long-range field, and nothing keeps a film unpolarised. So a stack's barriers are for the film's middle, between faces whose own can differ by 2 eV. An insulator that is grown on a sheet may meet it quite differently, and its screening of the sheet's gap isn't included.", "A stack has a gap if r²SCAN gives it over 0.3 eV at its one k-point. The others are averaged in, and the mean is unsound if they are the majority.", "By our own rule, a cell is partly crystallised if its cations' strongest Bragg peak is over half a perfect crystal's. Glassy ones have 0.15 to 0.4 of it, and some lie between.", "The hybrid's gaps of these glasses can miss those of real films by about 2 eV either way. Silica's is 9.9 eV against a measured 8.9 (Afanas'ev and Stesmans, 2000).", "The quick quench leaves defects in some films, such as molecules of water, or silicon with under four anions."], "against_photoemission": "This very pair wasn't compared. In the check's Al₂O₃ on monolayer WS₂, the barrier for holes is 0.32 eV above one group's measured value. Nitrogen moves the valence edge, and this design may miss by another amount.", "this_stack": {"electron_barrier_ev": 0.83, "hole_barrier_ev": 1.357, "r2scan_gap_at_one_k_point_ev": 1.796}, "mean_of_all_stacks": {"electron_barrier_ev": 0.538, "hole_barrier_ev": 1.65, "percent_with_a_gap": 100.0}, "partly_crystallised": false, "strongest_bragg_peak_of_the_cations": 0.193, "closest_pair_across_without_hydrogen": {"atoms": "S–O", "angstrom": 2.97}, "hydrogens_on_no_anion": 0, "oxygens_with_two_or_more_hydrogens": 0, "quench_ps": 15.3, "structure_from_learned_potential": {"lattice_angstrom": [[10.97, 0.0, 0.0], [-5.485, 9.5, 0.0], [0.0, 0.0, 25.665]], "sites_fractional": [["W", 0.1378, 0.6348, 0.055], ["S", 0.8046, 0.3011, 0.9938], ["S", 0.8039, 0.3011, 0.1159], ["W", 0.3046, 0.9678, 0.0549], ["S", 0.9708, 0.634, 0.9939], ["S", 0.9713, 0.6346, 0.1154], ["W", 0.1373, 0.1337, 0.0554], ["S", 0.8036, 0.8004, 0.994], ["S", 0.804, 0.8015, 0.1152], ["W", 0.3033, 0.4666, 0.0558], ["S", 0.9719, 0.1351, 0.9941], ["S", 0.9706, 0.1341, 0.1159], ["W", 0.4704, 0.8008, 0.0547], ["S", 0.1372, 0.4676, 0.9948], ["S", 0.1372, 0.4682, 0.1163], ["W", 0.4706, 0.2998, 0.0556], ["S", 0.1381, 0.9681, 0.9941], ["S", 0.1376, 0.9671, 0.116], ["W", 0.6372, 0.6336, 0.0549], ["S", 0.3047, 0.2999, 0.9952], ["S", 0.304, 0.301, 0.1166], ["W", 0.8047, 0.9681, 0.0547], ["S", 0.4689, 0.6312, 0.995], ["S", 0.4707, 0.6354, 0.1154], ["W", 0.6377, 0.1347, 0.0548], ["S", 0.3042, 0.8008, 0.9937], ["S", 0.305, 0.8014, 0.1158], ["W", 0.804, 0.4671, 0.0548], ["S", 0.4714, 0.1349, 0.994], ["S", 0.4713, 0.1336, 0.1161], ["W", 0.9713, 0.801, 0.0547], ["S", 0.636, 0.4658, 0.9946], ["S", 0.6372, 0.4678, 0.1157], ["W", 0.9704, 0.3007, 0.0552], ["S", 0.6376, 0.9676, 0.9939], ["S", 0.6373, 0.9673, 0.1154], ["O", 0.7422, 0.4947, 0.3827], ["Ga", 0.2353, 0.3653, 0.6922], ["O", 0.8532, 0.4472, 0.2972], ["Al", 0.6747, 0.38, 0.3271], ["O", 0.1054, 0.8567, 0.3989], ["O", 0.8971, 0.7025, 0.5136], ["O", 0.3834, 0.6367, 0.542], ["N", 0.4584, 0.035, 0.4073], ["N", 0.817, 0.7893, 0.4121], ["O", 0.7891, 0.8095, 0.808], ["Al", 0.1567, 0.0846, 0.811], ["Al", 0.2299, 0.9752, 0.5164], ["O", 0.484, 0.2681, 0.3608], ["Ga", 0.3919, 0.6139, 0.6142], ["Al", 0.5734, 0.2488, 0.5409], ["N", 0.808, 0.6318, 0.2229], ["Ga", 0.4163, 0.3952, 0.8394], ["Ga", 0.1091, 0.9296, 0.3335], ["Al", 0.8902, 0.6961, 0.6586], ["O", 0.628, 0.1889, 0.3123], ["O", 0.7301, 0.0747, 0.4593], ["Al", 0.6998, 0.3796, 0.7315], ["O", 0.8035, 0.3564, 0.8545], ["Ga", 0.7589, 0.0513, 0.5329], ["Ga", 0.421, 0.4145, 0.4971], ["O", 0.5046, 0.378, 0.5513], ["Al", 0.0624, 0.2028, 0.3436], ["N", 0.2792, 0.6862, 0.8256], ["Al", 0.4543, 0.0983, 0.3404], ["N", 0.2277, 0.8204, 0.488], ["Al", 0.3846, 0.6287, 0.8615], ["O", 0.8683, 0.3219, 0.6275], ["N", 0.7913, 0.276, 0.7391], ["Ga", 0.1672, 0.5386, 0.7801], ["O", 0.0791, 0.0038, 0.5001], ["O", 0.6408, 0.6511, 0.7189], ["Al", 0.702, 0.4348, 0.8497], ["Ga", 0.2755, 0.865, 0.4181], ["O", 0.653, 0.1341, 0.5571], ["O", 0.7899, 0.0911, 0.8107], ["Ga", 0.9364, 0.0561, 0.6747], ["O", 0.0328, 0.2229, 0.4136], ["Ga", 0.3684, 0.2848, 0.603], ["Ga", 0.5602, 0.7379, 0.5102], ["N", 0.256, 0.9961, 0.7994], ["O", 0.0438, 0.3652, 0.8111], ["N", 0.7281, 0.5926, 0.8865], ["Al", 0.6667, 0.7014, 0.8578], ["Ga", 0.4895, 0.6498, 0.7544], ["Al", 0.9082, 0.6845, 0.3883], ["Ga", 0.5972, 0.5356, 0.6607], ["N", 0.9395, 0.8937, 0.641], ["O", 0.2368, 0.5118, 0.438], ["Al", 0.1514, 0.6713, 0.6851], ["Ga", 0.9524, 0.6281, 0.266], ["O", 0.2423, 0.0171, 0.6821], ["O", 0.2445, 0.3245, 0.3558], ["N", 0.1356, 0.7105, 0.245], ["O", 0.929, 0.2293, 0.3119], ["O", 0.9568, 0.5823, 0.4294], ["O", 0.3656, 0.2993, 0.4377], ["Ga", 0.1062, 0.1745, 0.5368], ["O", 0.57, 0.7755, 0.6285], ["Ga", 0.6143, 0.6729, 0.4176], ["N", 0.5126, 0.3006, 0.8466], ["Ga", 0.7654, 0.8487, 0.6048], ["Al", 0.852, 0.2752, 0.8094], ["O", 0.5304, 0.7934, 0.4454], ["O", 0.3101, 0.7668, 0.3646], ["O", 0.7156, 0.7746, 0.2974], ["O", 0.4461, 0.8049, 0.2699], ["Al", 0.1327, 0.9863, 0.6248], ["O", 0.7261, 0.6481, 0.6065], ["N", 0.2823, 0.4356, 0.8841], ["O", 0.5571, 0.7669, 0.8899], ["N", 0.0899, 0.5613, 0.5422], ["N", 0.0264, 0.0992, 0.8526], ["O", 0.0374, 0.0075, 0.7576], ["Ga", 0.7142, 0.5646, 0.5376], ["N", 0.0485, 0.2494, 0.689], ["Al", 0.2154, 0.3306, 0.431], ["N", 0.6817, 0.9622, 0.3569], ["O", 0.6279, 0.3114, 0.4671], ["Ga", 0.9055, 0.4059, 0.5584], ["Al", 0.1299, 0.9094, 0.7384], ["O", 0.9451, 0.7482, 0.7266], ["Ga", 0.0457, 0.6675, 0.49], ["N", 0.2264, 0.3535, 0.5073], ["Ga", 0.3303, 0.8599, 0.794], ["O", 0.5123, 0.2478, 0.7279], ["Al", 0.7957, 0.4077, 0.4344], ["Al", 0.2196, 0.5195, 0.5077], ["Al", 0.6523, 0.6199, 0.2598], ["N", 0.3012, 0.7132, 0.6396], ["O", 0.2092, 0.7958, 0.7339], ["N", 0.0159, 0.0278, 0.3268], ["O", 0.1977, 0.9056, 0.5811], ["N", 0.1814, 0.1563, 0.5981], ["Al", 0.7857, 0.6806, 0.762], ["O", 0.9458, 0.179, 0.5185], ["Al", 0.4836, 0.846, 0.6692], ["O", 0.586, 0.4565, 0.2928], ["O", 0.294, 0.977, 0.3091], ["Al", 0.9432, 0.3377, 0.6931], ["O", 0.7952, 0.9899, 0.7252], ["O", 0.8327, 0.2965, 0.3872], ["Ga", 0.2918, 0.5911, 0.3733], ["O", 0.4808, 0.2047, 0.6171], ["O", 0.5109, 0.0235, 0.7897], ["Al", 0.7527, 0.1447, 0.3363], ["N", 0.3989, 0.4501, 0.6442], ["N", 0.5576, 0.0371, 0.6755], ["Ga", 0.1853, 0.729, 0.585], ["Al", 0.4617, 0.1998, 0.4389], ["N", 0.5884, 0.5869, 0.4858], ["Ga", 0.7026, 0.1399, 0.6274], ["O", 0.0612, 0.5115, 0.7179], ["O", 0.1361, 0.5002, 0.3334], ["N", 0.4764, 0.6046, 0.3617], ["Ga", 0.5577, 0.7889, 0.317], ["Ga", 0.2839, 0.7948, 0.2914], ["Al", 0.8773, 0.9973, 0.7896], ["Al", 0.9007, 0.2248, 0.4537], ["O", 0.7438, 0.4185, 0.5577], ["Al", 0.5874, 0.9643, 0.4194], ["O", 0.7439, 0.5025, 0.6781], ["Ga", 0.8916, 0.8595, 0.4837], ["Al", 0.4391, 0.1156, 0.6774], ["O", 0.0348, 0.6772, 0.6384], ["O", 0.5082, 0.5984, 0.226], ["O", 0.9569, 0.736, 0.3217], ["O", 0.3975, 0.1263, 0.5058], ["Ga", 0.6676, 0.0597, 0.7456], ["N", 0.747, 0.8704, 0.5306], ["Al", 0.961, 0.3997, 0.3332], ["O", 0.2494, 0.2715, 0.8006], ["O", 0.7376, 0.5071, 0.7823], ["O", 0.8874, 0.3608, 0.4844], ["N", 0.5036, 0.5891, 0.8203], ["Ga", 0.4487, 0.1538, 0.7998], ["Ga", 0.4383, 0.414, 0.3433], ["O", 0.8035, 0.0435, 0.6156], ["Ga", 0.8338, 0.906, 0.3506], ["Al", 0.1325, 0.2943, 0.8451], ["O", 0.4906, 0.8075, 0.7347], ["O", 0.3003, 0.513, 0.7378], ["H", 0.8565, 0.7232, 0.2021], ["H", 0.4803, 0.6691, 0.2248], ["H", 0.7737, 0.5553, 0.1951], ["H", 0.1589, 0.6602, 0.2169], ["H", 0.5797, 0.8391, 0.9159], ["H", 0.2756, 0.4143, 0.9229], ["H", 0.9803, 0.0522, 0.8866], ["H", 0.811, 0.6341, 0.9112]]}, "structure_after_r2scan": {"lattice_angstrom": [[10.97, 0.0, 0.0], [-5.485, 9.5, 0.0], [0.0, 0.0, 25.665]], "sites_fractional": [["W", 0.1015, 0.607, 0.0541], ["S", 0.7663, 0.2732, 0.9934], ["S", 0.7668, 0.2744, 0.1162], ["W", 0.2668, 0.94, 0.0548], ["S", 0.9338, 0.6066, 0.9933], ["S", 0.9354, 0.6065, 0.1146], ["W", 0.0994, 0.1059, 0.0553], ["S", 0.7663, 0.774, 0.9938], ["S", 0.7664, 0.7738, 0.1156], ["W", 0.266, 0.4392, 0.055], ["S", 0.9337, 0.107, 0.9939], ["S", 0.9331, 0.1073, 0.1163], ["W", 0.4334, 0.7736, 0.0546], ["S", 0.0995, 0.439, 0.9934], ["S", 0.1001, 0.4407, 0.1159], ["W", 0.4337, 0.2732, 0.0555], ["S", 0.1002, 0.9405, 0.9936], ["S", 0.0997, 0.939, 0.1162], ["W", 0.5997, 0.6061, 0.0548], ["S", 0.2666, 0.2712, 0.9945], ["S", 0.2663, 0.2731, 0.1165], ["W", 0.7671, 0.9409, 0.0551], ["S", 0.4328, 0.6057, 0.9942], ["S", 0.4324, 0.6067, 0.1155], ["W", 0.6001, 0.1078, 0.0551], ["S", 0.2677, 0.7744, 0.993], ["S", 0.2673, 0.7732, 0.1156], ["W", 0.7661, 0.4397, 0.0543], ["S", 0.4336, 0.1075, 0.9938], ["S", 0.433, 0.106, 0.1165], ["W", 0.9336, 0.7737, 0.0545], ["S", 0.5986, 0.439, 0.9935], ["S", 0.6005, 0.4405, 0.1163], ["W", 0.933, 0.2737, 0.0549], ["S", 0.6009, 0.9421, 0.9942], ["S", 0.5997, 0.9401, 0.1161], ["O", 0.7504, 0.502, 0.3824], ["Ga", 0.245, 0.3719, 0.6932], ["O", 0.8605, 0.4538, 0.2969], ["Al", 0.6824, 0.3867, 0.3269], ["O", 0.1148, 0.8654, 0.3991], ["O", 0.9058, 0.7094, 0.5141], ["O", 0.3926, 0.6422, 0.5423], ["N", 0.4675, 0.0423, 0.4074], ["N", 0.8251, 0.7966, 0.4123], ["O", 0.7985, 0.8146, 0.8083], ["Al", 0.1662, 0.0908, 0.8101], ["Al", 0.2388, 0.9822, 0.5166], ["O", 0.4922, 0.2746, 0.361], ["Ga", 0.4014, 0.6189, 0.6145], ["Al", 0.5828, 0.2559, 0.541], ["N", 0.813, 0.635, 0.2233], ["Ga", 0.4246, 0.3996, 0.8383], ["Ga", 0.1171, 0.9374, 0.3337], ["Al", 0.8996, 0.7027, 0.6587], ["O", 0.636, 0.1956, 0.3119], ["O", 0.7393, 0.0811, 0.4599], ["Al", 0.7083, 0.3851, 0.7318], ["O", 0.8106, 0.3603, 0.8545], ["Ga", 0.769, 0.0576, 0.5337], ["Ga", 0.43, 0.4216, 0.4972], ["O", 0.5131, 0.3841, 0.5513], ["Al", 0.0707, 0.2109, 0.3436], ["N", 0.2893, 0.6927, 0.8254], ["Al", 0.4626, 0.105, 0.3403], ["N", 0.2364, 0.8272, 0.4878], ["Al", 0.3939, 0.6332, 0.8605], ["O", 0.8775, 0.3287, 0.6276], ["N", 0.7993, 0.2807, 0.7392], ["Ga", 0.176, 0.5454, 0.78], ["O", 0.0879, 0.01, 0.5002], ["O", 0.6513, 0.6582, 0.7188], ["Al", 0.7097, 0.4394, 0.8501], ["Ga", 0.2838, 0.8723, 0.4181], ["O", 0.6626, 0.1421, 0.5571], ["O", 0.7994, 0.0967, 0.8111], ["Ga", 0.9473, 0.0629, 0.675], ["O", 0.0407, 0.2306, 0.4137], ["Ga", 0.3778, 0.2916, 0.6032], ["Ga", 0.5699, 0.7445, 0.5107], ["N", 0.2647, 0.0013, 0.7991], ["O", 0.0522, 0.3717, 0.8108], ["N", 0.7368, 0.5968, 0.8875], ["Al", 0.6757, 0.7049, 0.8577], ["Ga", 0.4996, 0.6565, 0.754], ["Al", 0.9154, 0.6918, 0.3887], ["Ga", 0.6069, 0.5413, 0.6609], ["N", 0.949, 0.9002, 0.6412], ["O", 0.2479, 0.5197, 0.4382], ["Al", 0.1598, 0.677, 0.6851], ["Ga", 0.9596, 0.6354, 0.2666], ["O", 0.2517, 0.0236, 0.6822], ["O", 0.2529, 0.3318, 0.356], ["N", 0.1431, 0.7169, 0.2454], ["O", 0.9368, 0.2368, 0.3119], ["O", 0.9642, 0.5905, 0.4298], ["O", 0.3749, 0.3071, 0.4376], ["Ga", 0.1156, 0.1811, 0.5366], ["O", 0.5788, 0.7815, 0.6286], ["Ga", 0.6226, 0.68, 0.4178], ["N", 0.5203, 0.3048, 0.8473], ["Ga", 0.7746, 0.8555, 0.6052], ["Al", 0.8605, 0.2801, 0.8095], ["O", 0.5398, 0.8009, 0.446], ["O", 0.3176, 0.7733, 0.3648], ["O", 0.7242, 0.7822, 0.2977], ["O", 0.4541, 0.8121, 0.2705], ["Al", 0.1422, 0.9928, 0.6248], ["O", 0.7351, 0.6544, 0.6068], ["N", 0.2909, 0.4403, 0.8826], ["O", 0.5648, 0.7673, 0.8905], ["N", 0.0991, 0.5685, 0.5422], ["N", 0.0367, 0.1054, 0.852], ["O", 0.0463, 0.0133, 0.7571], ["Ga", 0.7226, 0.5711, 0.5379], ["N", 0.0578, 0.2567, 0.6892], ["Al", 0.224, 0.3376, 0.431], ["N", 0.6903, 0.9696, 0.3573], ["O", 0.6369, 0.3191, 0.4671], ["Ga", 0.9144, 0.4125, 0.5584], ["Al", 0.1393, 0.9149, 0.7384], ["O", 0.9548, 0.7543, 0.7268], ["Ga", 0.0541, 0.6744, 0.4904], ["N", 0.2356, 0.3603, 0.5074], ["Ga", 0.3406, 0.866, 0.7935], ["O", 0.5207, 0.2543, 0.728], ["Al", 0.8042, 0.4153, 0.4344], ["Al", 0.2286, 0.5266, 0.5077], ["Al", 0.6591, 0.6272, 0.2604], ["N", 0.3099, 0.718, 0.6398], ["O", 0.2189, 0.8019, 0.7338], ["N", 0.024, 0.0355, 0.3267], ["O", 0.2076, 0.9123, 0.5812], ["N", 0.191, 0.1627, 0.5978], ["Al", 0.7952, 0.686, 0.762], ["O", 0.955, 0.1858, 0.5186], ["Al", 0.4924, 0.8521, 0.6694], ["O", 0.5929, 0.4631, 0.293], ["O", 0.302, 0.9841, 0.3091], ["Al", 0.9518, 0.3442, 0.6933], ["O", 0.8045, 0.9959, 0.7252], ["O", 0.8397, 0.3038, 0.3869], ["Ga", 0.3009, 0.598, 0.3734], ["O", 0.4898, 0.2111, 0.6172], ["O", 0.5206, 0.0304, 0.7896], ["Al", 0.7608, 0.152, 0.3362], ["N", 0.4089, 0.4561, 0.6449], ["N", 0.5663, 0.0433, 0.6754], ["Ga", 0.1951, 0.7358, 0.5851], ["Al", 0.4708, 0.2068, 0.4391], ["N", 0.5973, 0.5937, 0.486], ["Ga", 0.7113, 0.1468, 0.6275], ["O", 0.0695, 0.5177, 0.718], ["O", 0.144, 0.5071, 0.334], ["N", 0.4849, 0.6119, 0.3615], ["Ga", 0.5664, 0.7966, 0.3176], ["Ga", 0.2913, 0.8015, 0.292], ["Al", 0.8863, 0.0028, 0.7896], ["Al", 0.9091, 0.2316, 0.4544], ["O", 0.7532, 0.4255, 0.5576], ["Al", 0.5962, 0.9712, 0.4201], ["O", 0.7539, 0.5086, 0.6785], ["Ga", 0.8999, 0.8659, 0.484], ["Al", 0.448, 0.122, 0.6775], ["O", 0.0441, 0.6836, 0.6384], ["O", 0.518, 0.6088, 0.2254], ["O", 0.9655, 0.7437, 0.3222], ["O", 0.4067, 0.1331, 0.5058], ["Ga", 0.6765, 0.065, 0.7454], ["N", 0.7567, 0.8771, 0.531], ["Al", 0.9689, 0.4071, 0.333], ["O", 0.258, 0.2774, 0.7987], ["O", 0.7463, 0.5125, 0.7826], ["O", 0.8967, 0.3687, 0.484], ["N", 0.5135, 0.5941, 0.8197], ["Ga", 0.4573, 0.1598, 0.7997], ["Ga", 0.4467, 0.4209, 0.344], ["O", 0.8119, 0.0502, 0.6157], ["Ga", 0.8423, 0.9136, 0.3511], ["Al", 0.1412, 0.2999, 0.8437], ["O", 0.5006, 0.8147, 0.7348], ["O", 0.3101, 0.5202, 0.7384], ["H", 0.8605, 0.723, 0.2006], ["H", 0.487, 0.6771, 0.2253], ["H", 0.7763, 0.5535, 0.1975], ["H", 0.1656, 0.6626, 0.2187], ["H", 0.5869, 0.8448, 0.9139], ["H", 0.2826, 0.4206, 0.9214], ["H", 0.9905, 0.0593, 0.8861], ["H", 0.828, 0.6443, 0.908]]}, "definitions": "The barrier for holes is the channel's valence edge less the insulator's, and that for electrons is the insulator's conduction edge less the channel's. By our own rule, the glass's valence edge passes over one filled level for every 20 anions, which in oxides usually puts it 0.2 to 0.7 eV under the highest, and with nitrogen can put it further. Its conduction edge passes over up to as many empty levels that are spread over fewer than ten atoms.", "run_times": ["r²SCAN and HSE06 on the channel in our DFT code, 2 runs (3 to 12 atoms): 22 to 28 s each on 16 vCPUs (AMD EPYC, Intel Xeon).", "melt, quench and vibrations of the glass with PET-MAD, 6 runs (129 atoms): 1,003 to 2,839 s each on 4 vCPUs (AMD EPYC, Intel Xeon).", "r²SCAN relaxation of the glass in our DFT code, 6 runs (129 atoms): 113 to 293 s each on 16 vCPUs (AMD EPYC, Intel Xeon).", "levels of the glass in our DFT code, once with HSE06 and twice with dielectric-dependent PBE0, 6 runs (129 atoms): 234 to 451 s each on 16 vCPUs (AMD EPYC).", "melt and quench of the film with PET-MAD, 16 runs (154 atoms): 1,710 to 3,673 s each on 4 vCPUs (AMD EPYC, Intel Xeon).", "relaxation of the sheet on the film with PET-MAD and D3, 16 runs (190 atoms): 431 to 1,202 s each on 4 vCPUs (AMD EPYC, Intel Xeon).", "r²SCAN+rVV10 relaxation of the stack in our DFT code, 16 runs (190 atoms): 59 to 179 s each on 16 vCPUs (AMD EPYC, Intel Xeon)."]}